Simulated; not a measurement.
{"formula": "Ag2MgSiTe4", "space_group": "I-42m", "property": "self-trapping of a carrier as a small polaron", "of": {"carrier": "electron"}, "method": {"name": "r²SCAN+rVV10 supercell at one k-point, searched from several distortions in PBEsol, with the carrier's self-interaction avoided by taking its energy from an orbital of the distorted, neutral cell and its forces from a run with a twentieth of it", "program": "VASP 6.6.1, with our DFT code for the permittivities", "known_error": "In 34 cases in oxides and halides, of which only three were free holes, it agreed with measurement on whether a carrier traps itself."}, "notes": ["A starting distortion around a single atom was calculated for Si, and for no other element.", "The values leave out spin–orbit coupling.", "The remaining notes are on the crystal's structure and ground state.", "r²SCAN+rVV10 puts Cu's and Ag's filled d levels too high, so such a compound's gap is typically 0.6 to 1.1 eV too narrow, and can close.", "With spin–orbit coupling a gap in r²SCAN+rVV10 is usually too narrow, so it needn't be nearer the real one than the gap without."], "values": {"trapping_energy_eV": 0.0}, "structure": {"cell": {"a": 6.27, "c": 12.535}, "sites": [["Ag", "4d", 0, 0.5, 0.25], ["Mg", "2a", 0, 0, 0], ["Si", "2b", 0, 0, 0.5], ["Te", "8i", 0.2297, 0.2297, 0.3799]], "relaxed_in": "r²SCAN+rVV10", "starting_structure": "a calculated one, made by putting other elements into a structure from the Materials Project or the Crystallography Open Database and relaxing it with the learned potential PET-OMat"}, "ground_state": {"method": "r²SCAN+rVV10", "program": "our DFT code", "energy_above_hull_meV_per_atom": 30, "magnetic_order": "none"}, "notes_on_the_results": {"notes": ["The supercell has 48 atoms, and its images lie 11.7 Å apart. In that cell, at one mean-value k-point, away from Γ, VASP relaxed one starting distortion with PBEsol, in which it never bound the electron, and then that one with r²SCAN+rVV10. In r²SCAN+rVV10, at that k-point, the undistorted cell's lowest empty orbital is 59% on Te, 28% on Si and 10% on Ag, counting only what lies within spheres about the atoms, which would miss much of it if it is s-like.", "No self-trapped electron was found. From the likeliest starting structure it spread too far to count as localised in both functionals, even when the forces that it exerts on the atoms were artificially increased. So the trapping energy is given as 0. A large polaron, wider than the cell, isn't ruled out."]}, "run_times": {"this_property": ["Our DFT code, r²SCAN single point, 2 runs (8 atoms): 10 s (36 k-points) and 12 s (147 k-points) on 4 vCPUs (AMD EPYC).", "Our DFT code, r²SCAN single point with band energies, 2 runs (8 atoms, 36 k-points): 12 s (bands at 17 k-points) and 16 s (bands at 39 k-points) on 4 vCPUs (AMD EPYC).", "Our DFT code, r²SCAN DFPT Γ-point phonons, permittivity and Born charges with their ground state (8 atoms, 5×5×5 k-mesh, 7×7×7 k-mesh for the density and further k-points of its own for the field's response): 4.6 min on 4 vCPUs (Intel Xeon 6975P-C).", "pydefect, finite-size charge corrections: 3 s on 4 vCPUs (AMD EPYC)."]}}